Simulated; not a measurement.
{"formula": "Bi12SnO20", "space_group": "I23", "property": "point defect", "of": {"defect": "F on O's site", "site": ["O", "8c", 0.3894, 0.3894, 0.3894]}, "method": {"name": "r²SCAN supercell at one k-point, searched from several starting structures in PBEsol, corrected for its size, and set against HSE06's band edges", "program": "VASP 6.6.1, with our DFT code for the band edges and the permittivity, and pydefect 0.10.1 for the correction", "known_error": "Twenty donors' levels were 0.15 eV from measured ones on average, but the seven deeper than 0.1 eV were 0.4 off and the worst 1.4; formation energies were 0.5 eV off for Schottky and Frenkel pairs, nearly all in halides, and a like calculation of neutral oxygen vacancies was 0.8 eV off."}, "notes": ["Only the nearest neighbours are listed, so longer bonds may be left out. In such a compound of Bi, HSE06's gap may be too wide as well as too narrow, and the levels' depths err with it. The edges' error also passes into the formation energies of charged states, and of those with a shallow or localised carrier.", "The remaining notes are on the crystal's structure and ground state.", "With spin–orbit coupling a gap in r²SCAN is usually too narrow, so it needn't be nearer the real one than the gap without."], "caution": "The crystal's structure or ground state is in some doubt; see the notes after the results.", "values": {"host_band_gap_eV": 3.52, "stable_charges": [1, -1], "transition_levels": [{"charges": "+1/-1", "above_valence_band_eV": 2.52, "below_conduction_band_eV": 1.0}], "formation_energy_with_fermi_level_at_valence_band_top_eV": {"+1": -1.9, "0": 1.49, "-1": 3.14}, "formation_energy_with_fermi_level_in_mid_gap_eV": -0.14, "growth_for_these_energies": {"favours_the_defect": "most", "chemical_potentials_from_elements_at_0_K_eV": {"F": -3.69, "O": -2.14}, "in_equilibrium_with": ["the phases into which the crystal would decompose, in its place", "elemental Bi", "solid Bi₂Sn₂O₇ from OQMD", "solid BiOF from the Materials Project"]}}, "structure": {"cell": {"a": 10.26}, "sites": [["Bi", "24f", 0.0153, 0.1767, 0.3198], ["Sn", "2a", 0, 0, 0], ["O", "8c", 0.1888, 0.1888, 0.1888], ["O", "8c", 0.3894, 0.3894, 0.3894], ["O", "24f", 0.0119, 0.3661, 0.7455]], "relaxed_in": "r²SCAN", "starting_structure": "a calculated one from the Materials Cloud three-dimensional crystals database, as copied in the data set Massive Atomic Diversity"}, "ground_state": {"method": "r²SCAN", "program": "our DFT code", "energy_above_hull_meV_per_atom": 16, "magnetic_order": "none"}, "notes_on_the_results": {"notes": ["Charges from +1 to −1 were calculated, in a supercell of 66 atoms whose images lie 10.3 Å apart. There, at one mean-value k-point, away from Γ, VASP relaxed eleven defect structures with PBEsol, and then, with r²SCAN, the best at each charge that the defect held. A relaxation stops, often at its first step in the second functional, once it is predicted to gain under 4 meV more in the first or 8 meV in the second, and that gain is counted. One that runs out of steps may have up to 50 meV left. The size correction (after Kumagai and Oba) uses a static permittivity of 39. Of three sites it is on the one that is lowest at a charge of +1, by 0.04 and 0.17 eV in PBEsol. Its other charges were started only there, and on another site its levels may differ.", "Aligned by the mean electrostatic potential, HSE06's valence-band top lies 0.50 eV below r²SCAN's, and its conduction-band bottom 0.20 eV above r²SCAN's, whose gap is 2.82 eV with the supercell's settings. These values leave out spin–orbit coupling, which narrows the ground state's gap by 0.28 eV. Unless it is said below, a deep level stays put while those edges move, so its depth changes by that edge's shift.", "The level (+1/−1) takes more than one electron at once (negative U), and there the charge 0 lies 0.87 eV higher.", "At a charge of +1, it has 1 Sn at 2.10 Å, where O had 1 Sn at 1.97 Å, and lies 0.4 Å off the site, and one O atom has moved 0.7 Å towards the defect's site. At a charge of −1, it has 3 Bi at 2.52 Å and 4 O at 2.71 to 2.75 Å, where O had 1 Sn at 1.97 Å and 3 Bi at 2.60 Å (of which 1 Sn is now 3.44 Å away), and lies 1.7 Å off the site, and one O atom has moved 0.8 Å away from the defect's site.", "These energies put the crystal 16 meV per atom above its competing phases of other formulas, which is within the functional's error, so it is taken as level with them, which narrows the chemical potentials' range or fixes them.", "F₂ and O₂ are taken as no richer than at 1000 K and 1 bar, and all else is at 0 K. With the Fermi level less than 1.90 eV above the valence-band top, or less than 0.38 eV below the conduction-band bottom, its energy is below zero, so it would form until it had pushed the Fermi level back.", "The remaining notes are on the crystal's structure and ground state.", "The ground state's band edges weren't searched for again with spin–orbit coupling, so its gap with that may be too wide.", "Without spin–orbit coupling, a wide gap in r²SCAN of an oxide of Bi is typically within about 10% of the measured edge of absorption."]}, "run_times": {"this_property": ["Our DFT code, r²SCAN single point (33 atoms, 5×5×5 k-mesh): 16 s on 16 vCPUs (AMD EPYC).", "Our DFT code, HSE06 single point with band energies (33 atoms, 3×3×3 k-mesh, bands at 1 k-point): 96 s on 16 vCPUs (AMD EPYC).", "Our DFT code, r²SCAN single point with band energies (33 atoms, 32 k-points, bands at 4 k-points): 24 s on 4 vCPUs (AMD EPYC).", "Our DFT code, r²SCAN DFPT Γ-point phonons, permittivity and Born charges with their ground state (33 atoms, 3×3×3 k-mesh, further k-points of its own for the field's response): 2.4 min on 16 vCPUs (AMD EPYC).", "pydefect, finite-size charge corrections, 11 runs: 2 to 3 s each on 4 vCPUs, summing to 30 s.", "Its runs, timed or not, include those on the perfect crystal, and any on an element, but not those behind its hull of competing phases."]}}